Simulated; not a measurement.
{"material": "amorphous Y₂O₃", "defect": "interstitial Cl", "method": "These results are calculated by density functional theory, in the hybrid HSE06 unless a key names another functional. The film is modelled by 6 periodic cells, with no surface, which were chosen from 12 for a low energy and a wide gap. First the learned potential PET-MAD-S 1.6 quenched them from the melt at about 600 K/ps, with springs to keep hot anions from pairing. r²SCAN then aged each by keeping whichever of over 100 local disturbances lowered it, and r²SCAN+rVV10 relaxed it to zero stress. Plain r²SCAN then relaxed its atoms once more. Each site is a random hollow of a cell. The film only relaxes about the defect, and isn't melted or annealed with it, so an impurity that was there during growth may be bonded otherwise. The search can move the defect by a bond or more, and to another place at each charge. Our plane-wave PAW DFT code relaxed each charge at fixed volume and spin, first in r²SCAN (500 eV) from distorted starts and from the neighbouring charges' structures, and then in HSE06 (450 eV) from the best of those, at the k-point (¼, ¼, ¼), with Γ too for the band edges. Spin–orbit coupling and zero-point motion are left out. Charged cells have Kumagai and Oba's correction, and vertical levels that of Gake et al., both in our own code, with the film's dielectric constants from perturbation theory in r²SCAN, at Γ in one to three of its cells.", "known_error": "In our tests, mostly on vacancies, H and main-group guests in oxides and nitrides, a site's thermodynamic level in HSE06 moved by 0.05 eV in VASP at the same structures (root mean square), by 0.2 in a cell four times as large, and by 0.2 with 60% more starts, which moved a mean of six sites by 0.1. Most hardly moved, and a few by 1 eV or more. Those starts moved HSE06's vertical levels by 0.4 eV, and formation energies in both HSE06 and r²SCAN by 0.2, apart from two sites in Si₃N₄. Where we compared them, HSE06's gaps of such cells lay from about 1.5 eV under measured ones (SiO₂ and AlN) to about 1 over (Nb₂O₅), so whether a level near an edge is in a real film's gap isn't settled.", "check_against_measurements": "In HSE06, eleven vertical levels in amorphous oxides were 0.9 eV from measured absorption, photoemission and detrapping energies (root mean square), which misses our bar of 0.6, though an absorption also has the attraction that these leave out. The error in a change was 1.2 eV, against 2.1 for predicting none. HSE06's thermodynamic levels in two silicate glasses failed against redox potentials in melts: under 80% of pairs were in order, and changes were worse than predicting none. A melt compensates each charge and these cells don't, and the errors follow the defect's charge, by about 1 eV for each unit.", "definitions": "A level is the Fermi level at which two relaxed charges are equal in energy, whatever barrier lies between them. A vertical level keeps the atoms of its first charge, and has no attraction between electron and hole. Each method's edges are its own highest filled and lowest empty levels of the same cell with nothing added. They can be tail states, and they and the film's own traps can lie on the miscoordinated atoms that a fast quench leaves. U is the level at which a charge gains an electron less that at which it loses one. It is given only at sites where every carrier is on or beside the defect, so its mean needn't be the difference of the mean levels. A carrier counts as spread if under about half of it lies in a sphere of 15 atoms' volume. So small a cell can't hold a shallow, hydrogen-like state. A state with no unpaired electron is spin-restricted. Each method has its own state of each charge, which is the lowest that it found, except that one with a spread carrier has to be 0.7 eV lower to count, and one with a carrier trapped elsewhere 0.5 eV. Charges that weren't tried can be lower, as the film itself can trap further carriers. A bond is any contact within 0.45 Å of the covalent radii's sum that no third atom bridges at over 80°. Formation energies have the Fermi level at the method's own valence edge, and exchange atoms with Cl₂ molecules. They leave out what the glass itself gained, where undoing the defect shows a gain. An atom's spin or share is that in its Voronoi cell.", "charges_tried": ["+1", "0", "−1"], "site": "3 of 6", "place_angstrom": [3.46, 6.09, 2.38], "the_host_cells_atoms_by_number_of_bonds_in_r2scan": {"O": {"3": 8, "4": 50, "5": 5}, "Y": {"5": 8, "6": 29, "7": 5}}, "structure_before_relaxing_made_from_the_r2scan_host": {"lattice_angstrom": [[11.461, 0.265, 0.094], [0.265, 11.883, 0.125], [0.094, 0.125, 11.383]], "positions_angstrom": {"O1": [6.71, 1.31, 3.44], "O2": [4.58, 6.41, 10.09], "O3": [4.72, 5.18, 1.33], "O4": [3.62, 2.58, 8.12], "O5": [1.41, 2.02, 0.9], "O6": [9.84, 6.15, 3.15], "O7": [6.94, 0.76, 10.71], "O8": [3.59, 11.79, 5.67], "O9": [6.37, 10.37, 5.08], "O10": [2.15, 11.18, 8.25], "O11": [0.48, 10.54, 5.51], "O12": [2.15, 4.86, 11.24], "O13": [4.15, 1.92, 2.2], "O14": [1.6, 4.61, 2.91], "O15": [4.21, 11.12, 2.87], "O16": [2.88, 2.6, 5.21], "O17": [5.67, 2.54, 5.7], "O18": [8.7, 9.06, 3.64], "O19": [7.42, 6.36, 9.62], "O20": [11.04, 9.71, 8.73], "O21": [11.28, 8.02, 6.42], "O22": [7.31, 3.06, 0.83], "O23": [10.63, 5.05, 0.71], "O24": [3.86, 7.91, 2.62], "O25": [1.41, 9.98, 10.68], "O26": [9.98, 2.4, 0.68], "O27": [8.78, 3.75, 6.61], "O28": [8.49, 0.6, 5.7], "O29": [8.32, 6.71, 6.5], "O30": [1.1, 4.23, 8.65], "O31": [-0.27, 1.74, 9.38], "O32": [0.36, 8.18, 3.08], "O33": [2.91, 9.12, 5.62], "O34": [4.68, 5.31, 4.42], "O35": [1.42, 7.47, 0.61], "O36": [7.16, 11.08, 1.8], "O37": [1.02, 0.93, 3.74], "O38": [6.87, 3.22, 9.31], "O39": [7.2, 8.75, 0.53], "O40": [5.21, 5.1, 7.82], "O41": [10.17, 2.69, 3.69], "O42": [10.24, 11.42, 3.48], "O43": [10.7, 6.84, 9.01], "O44": [4.76, 9.11, 8.6], "O45": [5.89, 11.78, 7.91], "O46": [9.0, 0.25, 9.08], "O47": [8.81, 9.64, 6.3], "O48": [10.35, 11.24, 0.39], "O49": [10.15, 7.96, 0.41], "O50": [6.57, 7.58, 3.22], "O51": [7.8, 4.4, 3.88], "O52": [0.31, 1.78, 6.39], "O53": [4.58, 9.03, 11.45], "O54": [4.51, 3.21, 10.85], "O55": [9.44, 4.22, 9.52], "O56": [1.48, 11.01, 1.97], "O57": [2.05, 7.65, 8.48], "O58": [11.37, 4.82, 5.98], "O59": [4.24, 12.1, 10.81], "O60": [2.87, 5.96, 6.44], "O61": [7.75, 5.72, 1.06], "O62": [5.25, 7.91, 6.1], "O63": [7.92, 9.5, 9.15], "Y64": [11.04, 1.03, 2.0], "Y65": [9.46, 8.31, 7.87], "Y66": [5.46, 9.4, 2.04], "Y67": [8.03, 11.24, 3.84], "Y68": [7.23, 8.31, 5.23], "Y69": [8.01, 11.31, 7.62], "Y70": [7.66, 2.53, 5.04], "Y71": [4.81, 10.2, 6.58], "Y72": [10.77, 3.45, 7.81], "Y73": [10.59, 9.27, 4.7], "Y74": [9.08, 3.98, 2.0], "Y75": [9.42, 5.37, 5.15], "Y76": [1.3, 9.39, 7.14], "Y77": [3.5, 6.97, 0.63], "Y78": [10.61, 0.78, 5.13], "Y79": [6.14, 5.49, 2.93], "Y80": [0.55, 7.94, 10.06], "Y81": [7.42, 4.87, 7.98], "Y82": [0.34, 3.37, 10.84], "Y83": [11.73, 9.68, 1.36], "Y84": [3.05, 3.69, 1.46], "Y85": [4.22, 4.07, 6.13], "Y86": [2.85, 0.4, 1.17], "Y87": [11.43, 11.69, 9.73], "Y88": [4.18, 7.09, 7.9], "Y89": [8.35, 10.78, 11.15], "Y90": [3.31, 4.37, 9.44], "Y91": [0.86, 6.01, 7.26], "Y92": [8.53, 7.68, 1.98], "Y93": [6.23, 4.71, 11.03], "Y94": [2.33, 1.22, 7.0], "Y95": [0.31, 6.13, 2.0], "Y96": [6.3, 8.26, 10.08], "Y97": [3.45, 10.3, 9.93], "Y98": [6.14, 1.29, 1.32], "Y99": [5.28, 1.55, 9.31], "Y100": [0.92, 3.1, 4.39], "Y101": [3.65, 7.23, 4.65], "Y102": [4.55, 1.22, 4.29], "Y103": [9.39, 6.13, 10.63], "Y104": [8.68, 2.21, 10.31], "Y105": [2.3, 10.75, 4.1], "Cl106": [3.46, 6.09, 2.38]}}, "gap_in_hse06_ev": 5.29, "gap_in_r2scan_ev": 4.3, "levels": [{"charges": "+1/0", "above_valence_edge_in_hse06_ev": 1.78, "below_conduction_edge_in_hse06_ev": 3.52, "above_valence_edge_in_r2scan_ev": 0.91}, {"charges": "0/−1", "above_valence_edge_in_hse06_ev": 1.04, "below_conduction_edge_in_hse06_ev": 4.26, "above_valence_edge_in_r2scan_ev": 0.27}, {"charges": "+1/−1", "above_valence_edge_in_hse06_ev": 1.41, "below_conduction_edge_in_hse06_ev": 3.89, "above_valence_edge_in_r2scan_ev": 0.59}], "vertical_levels": [{"from_charge": "0", "to_charge": "−1", "above_valence_edge_in_hse06_ev": 2.69, "below_conduction_edge_in_hse06_ev": 2.6}], "u_by_charge_in_hse06_ev": {"0": -0.74}, "states_in_hse06": [{"charge": "+1", "unpaired_electrons": 0, "carriers": "on or beside the defect", "lowest_of_the_charges_tried_at_fermi_levels": "below 1.41 eV", "formation_energy_in_hse06_ev": -1.23, "formation_energy_in_r2scan_ev": -0.6, "correction_included_in_hse06_ev": 0.25, "bonds_of_the_added_Cl": "Y at 2.60, Y at 2.90, Y at 3.01, Y at 3.04, Y at 3.06 Å", "new_bonds_between_anions": ["O24–O50 at 1.47 Å"], "other_minima": [{"uncorrected_energy_over_this_in_hse06_ev": -0.17, "unpaired_electrons": 0, "carriers": "some trapped elsewhere in the film"}, {"uncorrected_energy_over_this_in_hse06_ev": 0.86, "unpaired_electrons": 0}, {"uncorrected_energy_over_this_in_hse06_ev": 1.05, "unpaired_electrons": 2, "carriers": "some trapped elsewhere in the film"}], "unpaired_electrons_tried_in_either_method": [0, 2], "starts": {"HSE06": 4, "r²SCAN": 26}, "largest_force_ev_per_angstrom": 0.008, "relaxed_positions_of_atoms_that_moved_over_0.15_angstrom": {"O6": [9.86, 5.95, 3.1], "O9": [6.5, 10.49, 5.44], "O18": [8.48, 9.01, 3.7], "O24": [5.02, 7.62, 2.87], "O32": [-0.58, 8.08, 2.58], "O33": [3.03, 9.18, 5.73], "O34": [4.87, 5.35, 4.53], "O35": [1.37, 7.4, 0.48], "O47": [8.95, 9.68, 6.26], "O49": [10.03, 7.99, 0.06], "O50": [6.43, 7.81, 3.24], "O59": [4.3, 12.02, 10.94], "O62": [5.32, 7.93, 6.27], "Y66": [5.6, 9.61, 1.85], "Y68": [7.26, 8.4, 5.41], "Y71": [4.8, 10.27, 6.74], "Y77": [3.46, 6.87, 0.53], "Y92": [8.78, 7.75, 1.92], "Y101": [3.82, 7.21, 4.88], "Cl106": [2.25, 8.12, 3.02]}}, {"charge": "0", "unpaired_electrons": 1, "carriers": "on or beside the defect", "formation_energy_in_hse06_ev": 0.55, "formation_energy_in_r2scan_ev": 0.3, "bonds_of_the_added_Cl": "Y at 2.70, Y at 2.84, Y at 3.10 Å", "atoms_with_most_spin": [{"atom": "O14", "spin": 0.76, "from_the_added_atom_angstrom": 2.4, "bonds": "Y at 2.29, Y at 2.35, Y at 2.36 Å"}, {"atom": "Cl106", "spin": 0.18}], "other_minima": [{"uncorrected_energy_over_this_in_hse06_ev": 0.11, "unpaired_electrons": 1}], "unpaired_electrons_tried_in_either_method": [1], "starts": {"HSE06": 2, "r²SCAN": 29}, "largest_force_ev_per_angstrom": 0.027, "relaxed_positions_of_atoms_that_moved_over_0.15_angstrom": {"O9": [6.46, 10.42, 5.26], "O10": [2.34, 11.11, 8.11], "O14": [1.34, 4.27, 2.61], "O24": [3.85, 8.07, 2.49], "O30": [0.94, 4.12, 8.72], "O32": [0.05, 8.22, 2.9], "O40": [5.53, 5.22, 7.59], "O50": [6.44, 7.58, 3.31], "O58": [11.31, 4.72, 6.09], "O60": [2.92, 5.43, 7.25], "Y84": [3.13, 3.63, 1.24], "Y90": [3.12, 4.34, 9.29], "Y95": [0.19, 6.21, 1.91], "Y101": [3.99, 7.42, 4.47], "Cl106": [1.7, 6.0, 4.31]}}, {"charge": "−1", "unpaired_electrons": 0, "lowest_of_the_charges_tried_at_fermi_levels": "above 1.41 eV", "formation_energy_in_hse06_ev": 1.58, "formation_energy_in_r2scan_ev": 0.57, "correction_included_in_hse06_ev": -0.05, "bonds_of_the_added_Cl": "Y at 2.62, Y at 2.86, Y at 2.90 Å", "other_minima": [{"uncorrected_energy_over_this_in_hse06_ev": 0.18, "unpaired_electrons": 0}], "unpaired_electrons_tried_in_either_method": [0], "starts": {"HSE06": 3, "r²SCAN": 17}, "largest_force_ev_per_angstrom": 0.029, "relaxed_positions_of_atoms_that_moved_over_0.15_angstrom": {"O5": [1.37, 1.85, 0.74], "O6": [9.83, 5.96, 3.14], "O9": [6.48, 10.45, 5.34], "O10": [2.29, 11.14, 8.16], "O14": [1.4, 4.21, 2.63], "O18": [8.54, 9.06, 3.69], "O24": [3.8, 8.11, 2.49], "O30": [0.94, 4.1, 8.71], "O31": [-0.41, 1.68, 9.42], "O32": [-0.44, 8.08, 2.71], "O40": [5.54, 5.24, 7.57], "O49": [10.1, 7.97, 0.17], "O50": [6.32, 7.62, 3.39], "O60": [2.92, 5.41, 7.29], "O62": [5.31, 8.0, 6.22], "Y84": [3.03, 3.62, 1.31], "Y90": [3.1, 4.33, 9.31], "Y92": [8.75, 7.72, 2.0], "Y101": [4.03, 7.46, 4.47], "Cl106": [1.6, 6.47, 4.49]}}]}